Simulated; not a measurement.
{"material": "amorphous Ge₄₈Te₅₂", "family": "selector and phase-change alloys", "design": {"base": "Te", "second": "Ge", "second_percent": 48, "third": null, "third_percent": 0, "fourth": null, "fourth_percent": 0}, "nominal_atomic_percent": {"Ge": 48.0, "Te": 52.0}, "method": "One cell of this glass, which learned potentials quenched from the melt and DFT then relaxed. One cell's values scatter about the glass's. The melts were cooled under a load, which was chosen to bring six trial glasses near their measured densities. So fast a quench leaves more disorder than a real glass has, and the composition may really crystallise or unmix. VASP then calculated the cells in r²SCAN+rVV10 at one k-point, without spin. A cell counts as relaxed if no force is over 0.15 eV/Å. A learned potential proposes how the ions follow a strain or a field, and directions in which it slides are pinned. That can leave one cell's modulus a fifth too high. The moduli are Voigt's averages, an upper bound. Neighbours are counted within 0.4 Å of the sum of their covalent radii but not across four-membered rings, and their means are over the atoms. The mean bond length averages each kind of bond's median. The formation energy is from the elements' crystals and molecules, whose runs had their own cutoff and k-meshes, with no correction. The electrons' responses are plain r²SCAN's. The spectrum is of independent electrons on a finer mesh, with the empty bands raised by HSE06's shift. Tauc's line is fitted where α is 100,000 to 400,000 per cm. The index is at 1550 nm, from that spectrum alone. The index leaves out the defects' absorption, below the Tauc gap or under 0.25 eV in r²SCAN. A nearly gapless cell's index can be a fifth from the others'.", "check_against_measurements": {"summary": "Against measurements on chalcogenide films and glasses, this method's mean error, and its root-mean-square error in a change, were: density 3% low and 4% (32 cases, and 1 with no value); Young's modulus 14% low and 20% (32 cases); index 7% high and 11% (18 cases); dielectric constant κ 4% high and 24% (8 cases, and 2 with no value); Tauc gap 22% low and 29% (27 cases). Over amorphous materials of all sorts, they were 1% high and 2% for 50 bond lengths, and 1% high and 13% for 53 coordination numbers. Between like materials the Tauc gap did no better than predicting no change. There were too few cases to judge dielectric constant κ. No formation energy or thermal conductivity was compared.", "properties": {"density": {"bar": "met", "least_change_taken_as_resolved": "10%"}, "Young's modulus": {"bar": "missed, with an error in a change of 20%, against a bar of 13% and 44% for predicting no change", "least_change_taken_as_resolved": "22%"}, "refractive index": {"bar": "missed, with an error in a change of 11%, against a bar of 3.5% and 22% for predicting no change", "least_change_taken_as_resolved": "13%"}, "mean bond length": {"bar": "missed, with an error in a change of 2.7% among films, against a bar of 2% and 22% for predicting no change", "least_change_taken_as_resolved": "4%"}, "mean coordination number": {"bar": "missed, with an error in a change of 13% (15% among films), against a bar of 10% and 69% for predicting no change", "least_change_taken_as_resolved": "17%"}}, "failed": {"Tauc gap, between like materials": "an error in a change of 29%, against a bar of 9% and 24% for predicting no change"}}, "atoms_in_the_cell": {"Ge": 48, "Te": 52}, "density_g_per_cm3": 5.6, "youngs_modulus_gpa": 30.155, "mean_coordination": 2.98, "mean_bond_length_angstrom": 2.678, "formation_energy_ev_per_atom": 0.063, "refractive_index": 4.721, "bulk_modulus_gpa": 23.836, "shear_modulus_gpa": 11.696, "hse06_gap_between_levels_at_gamma_ev": 0.322, "failures": ["It gave no response to a field. Its gap in r²SCAN is under 0.25 eV, which is too narrow for a finite field."], "structure_from_the_learned_potential": {"cubic_cell_side_angstrom": 14.433, "positions_angstrom": {"Ge": [[0.996, 2.551, 0.473], [7.29, 13.49, 8.802], [7.214, 7.153, 11.917], [7.31, 7.153, 9.429], [11.562, 5.185, 10.957], [12.747, 2.371, 8.609], [13.492, 13.382, 13.226], [11.085, 2.186, 13.736], [7.08, 4.132, 1.713], [5.155, 7.47, 13.503], [10.886, 11.759, 9.035], [13.203, 6.933, 8.034], [1.053, 5.969, 12.498], [0.703, 3.357, 12.604], [5.132, 7.114, 6.479], [3.237, 2.959, 1.473], [9.379, 8.114, 8.399], [11.239, 14.148, 6.109], [6.598, 0.543, 14.003], [11.423, 1.712, 4.628], [4.978, 0.719, 6.244], [3.848, 12.434, 9.535], [6.06, 0.706, 3.806], [8.866, 12.771, 2.668], [9.103, 4.882, 6.867], [5.488, 11.536, 1.026], [3.587, 3.458, 9.857], [10.112, 8.224, 6.02], [13.519, 13.078, 6.671], [12.956, 0.678, 2.56], [8.116, 3.157, 10.865], [3.515, 4.998, 2.816], [11.586, 4.343, 0.534], [0.906, 8.131, 7.061], [3.943, 0.836, 2.533], [14.017, 10.504, 2.252], [11.12, 10.315, 4.735], [2.258, 14.008, 8.332], [1.276, 9.877, 13.413], [3.109, 8.17, 10.079], [3.589, 7.01, 1.293], [1.071, 7.72, 4.545], [7.051, 10.971, 11.893], [7.165, 9.15, 3.314], [5.868, 2.264, 10.014], [14.326, 11.155, 10.17], [9.562, 7.601, 0.772], [2.898, 8.613, 3.101]], "Te": [[5.266, 12.563, 7.168], [12.908, 12.41, 3.626], [8.899, 9.02, 12.513], [4.594, 9.92, 12.734], [12.952, 1.979, 11.912], [9.798, 9.995, 2.278], [13.945, 4.811, 9.46], [4.107, 13.807, 0.351], [14.197, 14.027, 9.148], [7.968, 7.134, 4.989], [0.644, 14.402, 0.868], [12.653, 10.659, 7.419], [5.112, 3.479, 14.203], [13.57, 3.53, 2.077], [6.887, 7.25, 1.327], [9.043, 2.791, 5.146], [1.768, 12.791, 5.919], [3.723, 5.948, 11.668], [10.053, 5.284, 2.379], [7.045, 1.59, 7.721], [4.561, 9.363, 4.905], [2.879, 2.014, 7.552], [1.092, 6.718, 0.608], [2.152, 10.925, 2.153], [1.532, 12.3, 12.043], [11.773, 6.117, 5.949], [1.968, 10.406, 8.038], [6.526, 4.971, 8.326], [13.405, 2.687, 6.033], [7.744, 12.369, 14.173], [9.125, 1.157, 12.275], [1.92, 0.743, 4.189], [5.599, 14.124, 10.959], [11.493, 7.871, 9.928], [7.873, 1.325, 1.914], [1.564, 5.157, 4.579], [8.541, 5.024, 12.672], [2.642, 6.412, 7.955], [0.388, 8.423, 11.132], [12.454, 6.244, 13.428], [11.727, 11.61, 11.449], [11.193, 14.396, 0.663], [6.298, 12.43, 3.556], [9.374, 12.436, 5.444], [5.653, 4.198, 4.079], [13.123, 10.561, 14.25], [8.582, 10.601, 8.706], [13.198, 8.273, 3.389], [5.632, 8.908, 8.521], [10.576, 14.363, 8.65], [10.089, 3.461, 8.993], [2.457, 1.736, 11.57]]}}, "structure_relaxed_by_dft": {"cubic_cell_side_angstrom": 14.424, "positions_angstrom": {"Ge": [[0.838, 2.71, 0.566], [7.333, 13.406, 9.345], [7.191, 7.24, 11.997], [7.405, 7.118, 9.516], [11.768, 5.067, 10.924], [12.738, 2.272, 8.561], [13.445, 13.063, 12.922], [10.91, 2.318, 13.828], [6.936, 4.204, 1.977], [5.173, 7.535, 13.606], [10.982, 11.576, 8.877], [13.285, 6.858, 7.923], [1.338, 5.944, 12.595], [0.636, 3.489, 12.654], [5.215, 7.02, 6.546], [3.064, 3.058, 1.641], [9.558, 7.847, 8.306], [11.092, 13.949, 6.004], [6.595, 0.719, 14.216], [11.118, 1.648, 4.658], [5.306, 0.609, 6.379], [3.996, 12.422, 9.496], [5.824, 0.563, 3.835], [8.785, 12.7, 2.472], [9.176, 5.066, 7.149], [5.401, 11.602, 0.813], [3.51, 3.459, 9.781], [10.224, 8.195, 5.933], [13.62, 13.194, 6.19], [12.815, 0.795, 2.578], [8.016, 3.302, 10.928], [3.389, 5.04, 3.053], [11.435, 4.548, 0.526], [0.939, 8.157, 7.088], [3.714, 0.873, 2.614], [14.04, 10.519, 2.168], [11.076, 10.284, 4.621], [2.395, 13.879, 8.136], [1.336, 9.724, 13.388], [3.277, 8.072, 10.001], [3.582, 6.971, 1.399], [1.064, 7.813, 4.574], [6.984, 11.101, 11.763], [7.273, 9.222, 3.607], [5.798, 2.246, 10.094], [14.393, 11.259, 9.798], [9.439, 7.663, 0.71], [2.922, 8.657, 3.12]], "Te": [[5.619, 12.515, 7.296], [12.835, 12.41, 3.519], [8.858, 9.213, 12.327], [4.605, 9.939, 12.602], [12.777, 2.347, 11.922], [9.913, 10.084, 2.066], [14.102, 4.698, 9.294], [4.027, 13.953, 0.371], [14.38, 13.957, 9.019], [8.054, 7.034, 5.01], [0.453, 0.124, 0.659], [12.77, 10.726, 7.065], [5.017, 3.553, 0.002], [13.33, 3.62, 2.133], [6.809, 7.524, 1.481], [8.972, 3.165, 5.242], [2.252, 12.555, 5.783], [3.859, 5.792, 11.736], [10.056, 5.587, 2.457], [7.25, 1.454, 7.979], [4.665, 9.3, 4.929], [3.095, 1.903, 7.306], [1.072, 6.649, 0.692], [2.193, 10.995, 2.193], [1.49, 12.082, 11.941], [11.915, 6.113, 5.781], [2.143, 10.297, 8.212], [6.599, 4.953, 8.313], [13.264, 2.492, 5.974], [7.703, 12.512, 14.069], [9.043, 1.272, 12.275], [1.681, 0.356, 4.132], [5.336, 14.219, 11.184], [11.694, 7.88, 9.808], [7.815, 1.376, 2.291], [1.291, 5.21, 4.624], [8.456, 5.092, 12.815], [2.719, 6.367, 7.861], [0.533, 8.079, 11.264], [12.42, 6.327, 13.359], [11.48, 11.448, 11.404], [10.998, 0.076, 0.719], [6.146, 12.355, 3.428], [9.23, 12.229, 5.306], [5.492, 4.175, 4.335], [13.101, 10.464, 14.133], [8.717, 10.406, 8.366], [13.198, 8.3, 3.361], [5.722, 8.875, 8.542], [10.564, 14.144, 8.594], [10.077, 3.387, 9.087], [2.389, 1.87, 11.612]]}}, "run_times": ["melt and quench on a learned NEP in LAMMPS, and an anneal on PET-MAD-S 1.6, 6 runs (100 atoms): 941 to 1,327 s each on 4 vCPUs (AMD EPYC).", "r²SCAN+rVV10 relaxation in VASP, 6 runs (100 atoms): 677 to 1,501 s each on 16 vCPUs (AMD EPYC, Intel Xeon).", "r²SCAN response to a field in VASP (100 atoms): 2,201 s on 16 vCPUs (AMD EPYC).", "r²SCAN+rVV10 force constants in VASP (100 atoms): 415 s on 16 vCPUs (AMD EPYC).", "r²SCAN+rVV10 elastic constants in VASP, 6 runs (100 atoms): 776 to 1,360 s each on 16 vCPUs (AMD EPYC, Intel Xeon).", "HSE06 levels in VASP, 4 runs (100 atoms): 151 to 195 s each on 16 vCPUs (AMD EPYC, Intel Xeon).", "r²SCAN optical spectrum in VASP, 4 runs (100 atoms): 371 to 594 s each on 16 vCPUs (AMD EPYC, Intel Xeon).", "r²SCAN response to a field in VASP, with no result, 3 runs: 56 to 70 s each on 16 vCPUs (AMD EPYC, Intel Xeon)."]}